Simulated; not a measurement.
{"title": "Further dissociation, on bare Ru(0001): first MoO₂Cl₂ dissociates at its bond to Cl; and in this step the fragment gives Cl to the face", "sort": "further dissociation", "process": "Steps of this sort occur in chemical vapour and atomic layer deposition. These molecules and this surface are one of many combinations that were calculated for comparison, and need not be a working process.", "equation": "MoO₂Cl* → MoO₂* + Cl*", "notation": "A star marks what is bound to the surface.", "surface": "bare Ru(0001), carrying the product of MoO₂Cl₂ → MoO₂Cl* + Cl*. Its Mo atom is bonded to three Ru of the face's own", "molecules": ["MoO₂Cl₂, dichlorodioxomolybdenum"], "series": [{"series": "on several surfaces: first MoO₂Cl₂ dissociates at its bond to Cl; and in this step the fragment gives Cl to the face", "what_changes": "the surface", "here": "bare Ru(0001)"}, {"series": "on bare Ru(0001): first a precursor of Mo dissociates at its bond to Cl; and in this step the fragment gives Cl to the face", "what_changes": "the rest of the precursor", "here": "MoO₂Cl₂"}, {"series": "on bare Ru(0001): MoO₂Cl₂ loses one Cl after another, the first as it arrives from the gas", "what_changes": "the number of ligands already lost", "here": 1}], "method": {"slab": "The slab was cut from the bulk crystal, with 4 atomic layers. The lowest 2 are held at the bulk's places. The cell has r²SCAN+rVV10's own lattice constants. For this record DFT relaxed all but the 32 held atoms of the slab's 69 (MoRu₆₄O₂Cl₂), in a periodic cell of 10.79 by 10.79 Å at 120° (1.01 nm²) that is 22.5 Å high.", "dft": "Plane-wave PAW DFT in our DFT code, with a cutoff of 540 eV (around which the plane waves fade out), a 3×3 mesh of k-points shifted from Γ by 0.5 and 0.5 of a step, Gaussian smearing of 0.2 eV and a dipole correction. Structures were converged on r²SCAN+rVV10's own forces, to 0.03 eV/Å unless a doubt says otherwise, by our optimiser, in which a learned potential only chooses the next point. Each energy is then a single point with a search for lower electronic states, magnetic ones included. The values in rev-vdW-DF2 and RPBE are such single points on r²SCAN+rVV10's structures, and not those methods' own minima or saddles. RPBE has no dispersion term, so can put a state that dispersion binds, as it does a large adsorbed molecule, far too high.", "search": "Paths were searched with the potential PET-MAD (PET-MAD-S 1.6, learned from r²SCAN without spin), with D3(BJ) added. From 3 choices of reacting atoms it relaxed 194 poses with the bonds half made, tried to climb from 6 of them to saddles, and drove the bonds from 20 other starts, and found 24 paths, repeats included. The choices were of these sorts: towards a Ru atom bonded to one Mo and nine Ru; towards a Ru atom bonded to nine Ru. A second learned potential made 121 further searches for saddles. 6 of the lowest paths were then tried in DFT. The record gives one that runs downhill from the gas if there is one, and otherwise the lowest, preferring those without side reactions. Each saddle has a negative curvature in DFT, and was followed down on both sides. A lower path, or another reaction altogether, may exist.", "zero_point_terms": "They are harmonic, from the vibrations of 6 atoms at and around the reacting bonds, with all the others held. Each is for r²SCAN+rVV10's own states, and needn't suit a method whose value is between others.", "warnings": "The optimiser's points go through the program's interface for dynamics, which can warn of a trajectory's energy whenever the search jumps to an unrelated structure. A real change of electronic state at a given structure shows against its single point, and is then listed as a doubt."}, "known_errors": ["This sort of step hasn't been checked against measurements. Where 17 of our saddles' energies from the gas were set against experiments, mostly for small molecules on silicon and metals, r²SCAN+rVV10 was off by 0.38 eV on average (70% of their mean size), and too low in 16. On the same structures the error was 0.30 eV (55%) in rev-vdW-DF2, 0.28 eV (51%) in RPBE.", "In 97 random steps of this kind, searched with one potential, a second search with twice the tries found a path more than 0.1 eV lower, or one with no barrier, in 16, where barriers averaged 0.9 eV. Three slower ones hadn't ended, and neither search can find a mechanism that wasn't among its routes.", "On our structures, mostly of non-metals, VASP's single points repeated 133 of r²SCAN+rVV10's barriers to 0.008 eV on average (1% of their mean size), and 159 reaction energies to 0.012 eV (1%). A finer k-mesh moved such values by under 0.01 eV on average (under 1%), and by 0.17 eV at most.", "Energies are electronic ones, extrapolated to no smearing, with no zero-point, thermal or entropy terms and no spin–orbit coupling. They hold for this slab and coverage, and the slab's size wasn't varied for this case."], "doubts": ["Some of these results are doubtful; see the notes after them."], "reacting_bonds": {"site_and_mechanism": "towards a Ru atom bonded to nine Ru", "bonds_to_break": ["Mo65–Cl68"], "pairs_that_the_search_drew_together": ["Cl68–Ru61"]}, "outcome": "One saddle was found on the path.", "values": [{"quantity": "barrier", "definition": "The energy of the saddle less that of the surface before the step. The path itself starts 0.41 eV above the latter, and no barrier between those two was calculated.", "eV": {"r²SCAN+rVV10": 0.53, "rev-vdW-DF2": 0.53, "RPBE": 0.86}, "agreement": "The slab's 2 methods with dispersion span 0.00 eV, or 0% of r²SCAN+rVV10's value.", "zero_point_term_to_add_eV": {"r²SCAN+rVV10": -0.01}}, {"quantity": "reverse barrier", "definition": "The energy of the saddle less that of the path's end.", "eV": {"r²SCAN+rVV10": 0.24, "rev-vdW-DF2": 0.21, "RPBE": 0.18}, "agreement": "The slab's 2 methods with dispersion span 0.03 eV, or 12% of r²SCAN+rVV10's value.", "zero_point_term_to_add_eV": {"r²SCAN+rVV10": -0.01}}, {"quantity": "reaction energy", "definition": "The energy of the path's end less that of the surface before the step. It's negative where the step releases energy. The product is the minimum in which this path ends, and may not be the lowest.", "eV": {"r²SCAN+rVV10": 0.29, "rev-vdW-DF2": 0.32, "RPBE": 0.68}, "agreement": "The slab's 2 methods with dispersion agree on the sign, and span 0.03 eV, or 10% of r²SCAN+rVV10's value. RPBE, without dispersion, has the same sign as r²SCAN+rVV10.", "zero_point_term_to_add_eV": {"r²SCAN+rVV10": 0.0}}, {"quantity": "reaction energy to the lowest product found", "definition": "The same equation's energy, to the lowest product of a separate search over sites and conformers, which a learned potential proposed and DFT relaxed. No path to that product was calculated. This case's series take this value. Its route or site, before it relaxed: towards a Ru atom bonded to nine Ru. In it Mo65 is bonded to O67, O66, Ru55, Ru50 and Ru54; Cl68 is bonded to Ru60, Ru61 and Ru57.", "eV": {"r²SCAN+rVV10": 0.23, "rev-vdW-DF2": 0.18, "RPBE": 0.32}, "agreement": "The slab's 2 methods with dispersion agree on the sign, and span 0.05 eV, or 22% of r²SCAN+rVV10's value. RPBE, without dispersion, has the same sign as r²SCAN+rVV10."}], "rate_constants": {"about": "log₁₀ of rates in s⁻¹ over one saddle at one site, by harmonic transition-state theory. Each takes its method's energies, and r²SCAN+rVV10's quantum vibrations of the atoms that the zero-point terms cover, with those under 50 cm⁻¹ raised to that. The spread is that of the methods with dispersion. It isn't the whole error, since tunnelling, other paths, anharmonic motion and the other atoms' entropy are left out. None is given where a barrier is too low for the theory, or from a molecule that the method binds by under 3kT. They haven't been checked against measurements, and aren't rates of growth or etching.", "tables": [{"of": "From the surface before the step over the saddle.", "rates": [{"celsius": 100, "log10_per_second": {"r²SCAN+rVV10": 4.8, "rev-vdW-DF2": 4.9, "RPBE": 0.5}, "spread_in_decades": 0.1}, {"celsius": 200, "log10_per_second": {"r²SCAN+rVV10": 6.4, "rev-vdW-DF2": 6.4, "RPBE": 2.9}, "spread_in_decades": 0.0}, {"celsius": 300, "log10_per_second": {"r²SCAN+rVV10": 7.3, "rev-vdW-DF2": 7.3, "RPBE": 4.5}, "spread_in_decades": 0.0}, {"celsius": 400, "log10_per_second": {"r²SCAN+rVV10": 8.0, "rev-vdW-DF2": 8.0, "RPBE": 5.6}, "spread_in_decades": 0.0}]}, {"of": "Backwards from the path's end over the saddle.", "rates": [{"celsius": 100, "log10_per_second": {"r²SCAN+rVV10": 9.5, "rev-vdW-DF2": 9.9, "RPBE": 10.3}, "spread_in_decades": 0.4}, {"celsius": 200, "log10_per_second": {"r²SCAN+rVV10": 10.2, "rev-vdW-DF2": 10.5, "RPBE": 10.8}, "spread_in_decades": 0.3}, {"celsius": 300, "log10_per_second": {"r²SCAN+rVV10": 10.6, "rev-vdW-DF2": 10.9, "RPBE": 11.1}, "spread_in_decades": 0.3}, {"celsius": 400, "log10_per_second": {"r²SCAN+rVV10": 10.9, "rev-vdW-DF2": 11.1, "RPBE": 11.4}, "spread_in_decades": 0.2}]}]}, "states": {"about": "All of these are r²SCAN+rVV10's, unless a key names another method. An atom's number is its place in the cell, and a bonded neighbour is any atom within about 1.3 times the sum of the covalent radii, which at a saddle can be a mere contact. Energies count from the surface before the step, with any arriving gas far away. An imaginary wavenumber is from DFT's curvature along a direction that the optimiser's model gave, so its size is a lower limit. A d band's centre is taken from 10 eV below the Fermi level to 5 eV above. The dipole is the whole cell's, and is positive where its positive end is on top.", "in_order": [{"state": "the surface before the step", "is": "a minimum", "energy_eV": 0.0, "lengths_Å": {"Mo65–Cl68": 2.27, "Cl68–Ru61": 4.51}, "bonded_neighbours_Å": {"Ru61": "9 Ru at 2.57 to 2.69", "Mo65": "O66 1.78, O67 1.78, Cl68 2.27, Ru50 2.48, Ru54 2.76, Ru55 2.77", "Cl68": "Mo65 2.27"}, "bader_charges_e": {"Ru61": -0.04, "Mo65": 1.87, "Cl68": -0.54}, "work_function_eV": 5.32, "d_band_centres_from_the_fermi_level_eV": {"Ru61": -1.68, "Mo65": -0.74}, "dipole_e_Å": -0.09}, {"state": "the path's start", "is": "a minimum", "energy_eV": 0.41, "lengths_Å": {"Mo65–Cl68": 2.47, "Cl68–Ru61": 3.31}, "other_bonds_since_the_reactants": "Ru49–Cl68 formed"}, {"state": "the saddle", "is": "a saddle", "energy_eV": 0.53, "lengths_Å": {"Mo65–Cl68": 3.14, "Cl68–Ru61": 2.54}, "imaginary_wavenumber_per_cm": 96, "bonded_neighbours_Å": {"Ru61": "Cl68 2.54, 9 Ru at 2.61 to 2.73", "Mo65": "O67 1.79, O66 1.81, Ru50 2.40, Ru54 2.56, Ru55 2.66", "Cl68": "Ru49 2.45, Ru61 2.54"}, "bader_charges_e": {"Ru61": 0.07, "Mo65": 1.59, "Cl68": -0.54}, "work_function_eV": 4.88, "dipole_e_Å": 0.14, "other_bonds_since_the_reactants": "Ru49–Cl68 formed"}, {"state": "the path's end", "is": "a minimum", "energy_eV": 0.29, "lengths_Å": {"Mo65–Cl68": 4.03, "Cl68–Ru61": 2.51}, "bonded_neighbours_Å": {"Ru61": "Cl68 2.51, 9 Ru at 2.59 to 2.71", "Mo65": "O67 1.80, O66 1.80, Ru50 2.39, Ru54 2.54, Ru55 2.57", "Cl68": "Ru64 2.46, Ru49 2.50, Ru61 2.51"}, "bader_charges_e": {"Ru61": 0.08, "Mo65": 1.52, "Cl68": -0.5}, "work_function_eV": 4.87, "dipole_e_Å": 0.15, "other_bonds_since_the_reactants": "Ru49–Cl68 and Ru64–Cl68 formed"}]}, "structures": {"about": "Positions in Å of the reacting groups and the atoms that hold them, with the vacuum along +z. The slab is periodic in its plane, so two bonded atoms may be printed a cell apart. The minima and saddles are r²SCAN+rVV10's.", "the path's start": "Ru49 1.30 0.78 12.37; Ru50 -0.06 3.09 12.28; Ru54 2.81 3.06 12.33; Ru55 1.34 5.48 12.42; Ru61 -1.37 0.79 12.31; Ru64 -0.02 -1.58 12.30; Mo65 1.31 3.46 14.32; O66 3.07 3.09 14.32; O67 1.16 5.23 14.51; Cl68 0.71 1.13 14.86", "the saddle": "Ru49 1.32 0.76 12.30; Ru50 -0.09 3.09 12.30; Ru54 2.80 3.04 12.39; Ru55 1.36 5.52 12.40; Ru61 -1.33 0.80 12.35; Ru64 -0.02 -1.59 12.29; Mo65 1.17 3.64 14.26; O66 2.76 2.80 14.42; O67 1.28 5.41 14.47; Cl68 0.12 0.69 14.43", "the path's end": "Ru49 1.33 0.75 12.30; Ru50 -0.09 3.09 12.36; Ru54 2.80 3.05 12.39; Ru55 1.36 5.56 12.38; Ru61 -1.34 0.78 12.32; Ru64 -0.02 -1.56 12.31; Mo65 1.22 3.78 14.23; O66 2.72 2.79 14.45; O67 1.31 5.57 14.45; Cl68 0.01 -0.06 14.26"}, "notes_on_the_results": {"doubts": ["The path's start lies 0.41 eV above the surface before the step. No path up to it was converged, so a higher saddle may lie there."]}, "run_times": ["search for the lowest product with the learned potential PET-MAD and D3(BJ), 2 runs (69 atoms): 242 to 250 s each on 16 vCPUs (AMD EPYC).", "first guesses at the step's saddles with the learned potential PET-MAD and D3(BJ), 2 runs (69 atoms): 163 to 305 s each on 16 vCPUs (AMD EPYC).", "relaxations with a learned potential, and not DFT, 2 runs (69 atoms): 14 to 36 s each on one shared H100.", "checks of the proposed structures with the learned potential PET-MAD and D3(BJ), 3 runs (69 atoms): 16 to 64 s each on 8 vCPUs (AMD EPYC, Intel Xeon).", "r²SCAN+rVV10 relaxation in our DFT code, with the learned potential PET-MAD choosing the steps, 9 runs (64 to 69 atoms): 93 to 182 s each on 16 vCPUs (AMD EPYC).", "r²SCAN+rVV10 single point in our DFT code, with a search for lower electronic states, 12 runs (64 to 69 atoms): 446 to 938 s each on 16 vCPUs (AMD EPYC).", "r²SCAN+rVV10 relaxation of a molecule in our DFT code, with the learned potential PET-MAD choosing the steps (5 atoms): 17 s on 8 vCPUs (AMD EPYC).", "r²SCAN+rVV10 single point of a molecule in our DFT code, with a search for lower electronic states (5 atoms): 25 s on 8 vCPUs (AMD EPYC).", "search for the step's paths with the learned potential PET-MAD and D3(BJ) (69 atoms): 839 s on 16 vCPUs (AMD EPYC).", "searches for saddles and their ends with a learned potential, and not DFT, 3 runs (69 atoms): 7 to 73 s each on one shared H100.", "turning groups about their bonds, with no energies: 2 s on 4 vCPUs (Intel Xeon).", "r²SCAN+rVV10 search for saddles and their ends in our DFT code, with the learned potential PET-MAD choosing the steps (69 atoms): 2,610 s on 16 vCPUs (AMD EPYC).", "rev-vdW-DF2 single point in our DFT code, with a search for lower electronic states, 2 runs (69 atoms): 338 to 432 s each on 16 vCPUs (AMD EPYC).", "RPBE single point in our DFT code, with a search for lower electronic states, 2 runs (69 atoms): 309 to 327 s each on 16 vCPUs (AMD EPYC).", "rev-vdW-DF2 single points on 2 structures in our DFT code, with a search for lower electronic states (69 atoms): 793 s on 16 vCPUs (AMD EPYC).", "RPBE single points on 2 structures in our DFT code, with a search for lower electronic states (69 atoms): 736 s on 16 vCPUs (AMD EPYC).", "r²SCAN+rVV10 force constants by finite differences in our DFT code, 3 runs (69 atoms): 1,344 to 1,493 s each on 16 vCPUs (AMD EPYC)."]}